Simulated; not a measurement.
{"series": "Wet etching by peracetic acid, as an oxidant, with 3 further water molecules: SiF₃ bound to a dopant", "what_changes": "the group that leaves", "about": "These values are gathered from the members' own records, and the series may have further members that aren't given here. A pair of members is compared in the methods that have both. The methods disagree on it if two put it in opposite orders, each by more than any stated margin, and it's otherwise too close to tell if one is within that margin. Signs are counted likewise. A percentage is null where the mean size is within the margin. Agreement between methods doesn't show that they're right.", "quantities": [{"quantity": "the free-energy barrier at 25 °C, in kJ/mol, as the largest rise from the separate reactants, their complex or an intermediate", "methods_and_checks": ["Each cluster is a free molecule, whose name gives the bond that breaks after a dash, or as atoms 1 and 2 of its SMILES, and one step's rate isn't a film's etch rate. The functionals' values are def2-TZVPD single points by PySCF 2.15.1, in SMD water unless another continuum is named, on B3LYP-D4's structures, which a learned potential proposed, and with B3LYP-D4's vibrations. Any CCSD(T) is Psi4 1.11's DLPNO, with MP2's correction to the basis limit and ωB97M-V's solvation. The separate reactants are the cluster alone, and the etchant with its waters, each at 1 mol/L but for water, which is pure. Every method's barrier is along the path whose top is the lowest found by ωB97M-V, though it may start from a minimum beside that path, and every method's highest free energy is on that same path, which needn't be the lowest by the other methods. These calculations missed their check against measurements. ωB97M-V's barriers are 13 kJ/mol (17%) off on average for molecules in water, and order 49 of 53 clearly different pairs rightly, but its differences are about as far off as the measured ones are large. Against films' etch rates it's 27 kJ/mol (30%) off for Si, Ge and their compounds, and 44 (54%) too low for metals' oxides. It orders only 24 of 35 clear pairs of films rightly, and wrongly makes nitride faster than silica in dilute HF, and Ge slower than Si in H₂O₂.", "In our oxidations by peroxides, ωB97M-V is on average 14 kJ/mol (about 12% of the barrier) above CCSD(T) at 100 highest saddles whose O–O is over 1.7 Å, by up to 49, but on average level with it at 292 shorter ones. So a barrier with a long O–O is probably too high, and its choice between two mechanisms with unlike O–O lengths is unreliable.", "The products' complex is the lowest oxidised form that was found, which may lie further steps beyond the last saddle."], "members": [{"member": "SiF₃–SiH₃", "note": "Oxidation in several steps.", "ωB97M-V": 52.5, "PBE0-D3(BJ)": 39.0, "r²SCAN-D4": 27.9, "LC-ωPBE-D3(BJ)": 71.8, "ωB97M-V in C-PCM": 63.3}, {"member": "SiF₃–BH₃⁻", "note": "Oxidation in several steps.", "ωB97M-V": 116.4, "PBE0-D3(BJ)": 103.0, "LC-ωPBE-D3(BJ)": 131.0, "ωB97M-V in C-PCM": 125.5}, {"member": "SiF₃–AsH₂", "note": "Oxidation in several steps.", "ωB97M-V": 68.6, "PBE0-D3(BJ)": 50.7, "r²SCAN-D4": 32.5, "LC-ωPBE-D3(BJ)": 84.5, "ωB97M-V in C-PCM": 74.3}, {"member": "SiF₃–SbH₂", "note": "Oxidation in several steps.", "ωB97M-V": 50.0, "PBE0-D3(BJ)": 42.1, "r²SCAN-D4": 32.4, "LC-ωPBE-D3(BJ)": 60.7, "ωB97M-V in C-PCM": 67.0}]}, {"quantity": "the path's highest free energy above the separate reactants at 25 °C, in kJ/mol", "methods_and_checks": ["Each cluster is a free molecule, whose name gives the bond that breaks after a dash, or as atoms 1 and 2 of its SMILES, and one step's rate isn't a film's etch rate. The functionals' values are def2-TZVPD single points by PySCF 2.15.1, in SMD water unless another continuum is named, on B3LYP-D4's structures, which a learned potential proposed, and with B3LYP-D4's vibrations. Any CCSD(T) is Psi4 1.11's DLPNO, with MP2's correction to the basis limit and ωB97M-V's solvation. The separate reactants are the cluster alone, and the etchant with its waters, each at 1 mol/L but for water, which is pure. Every method's barrier is along the path whose top is the lowest found by ωB97M-V, though it may start from a minimum beside that path, and every method's highest free energy is on that same path, which needn't be the lowest by the other methods. These calculations missed their check against measurements. ωB97M-V's barriers are 13 kJ/mol (17%) off on average for molecules in water, and order 49 of 53 clearly different pairs rightly, but its differences are about as far off as the measured ones are large. Against films' etch rates it's 27 kJ/mol (30%) off for Si, Ge and their compounds, and 44 (54%) too low for metals' oxides. It orders only 24 of 35 clear pairs of films rightly, and wrongly makes nitride faster than silica in dilute HF, and Ge slower than Si in H₂O₂.", "In our oxidations by peroxides, ωB97M-V is on average 14 kJ/mol (about 12% of the barrier) above CCSD(T) at 100 highest saddles whose O–O is over 1.7 Å, by up to 49, but on average level with it at 292 shorter ones. So a barrier with a long O–O is probably too high, and its choice between two mechanisms with unlike O–O lengths is unreliable.", "The products' complex is the lowest oxidised form that was found, which may lie further steps beyond the last saddle."], "members": [{"member": "SiF₃–SiH₃", "ωB97M-V": 52.5, "PBE0-D3(BJ)": 39.0, "r²SCAN-D4": 27.9, "LC-ωPBE-D3(BJ)": 71.8, "ωB97M-V in C-PCM": 63.3}, {"member": "SiF₃–BH₃⁻", "ωB97M-V": 116.4, "PBE0-D3(BJ)": 103.0, "LC-ωPBE-D3(BJ)": 131.0, "ωB97M-V in C-PCM": 125.5}, {"member": "SiF₃–AsH₂", "ωB97M-V": 68.6, "PBE0-D3(BJ)": 50.7, "r²SCAN-D4": 32.5, "LC-ωPBE-D3(BJ)": 84.5, "ωB97M-V in C-PCM": 74.3}, {"member": "SiF₃–SbH₂", "ωB97M-V": 50.0, "PBE0-D3(BJ)": 42.1, "r²SCAN-D4": 32.4, "LC-ωPBE-D3(BJ)": 60.7, "ωB97M-V in C-PCM": 67.0}]}, {"quantity": "the free energy of the whole reaction with the neutral reagent, between separate molecules with no explicit water at 25 °C, in kJ/mol", "methods_and_checks": ["Each cluster is a free molecule, whose name gives the bond that breaks after a dash, or as atoms 1 and 2 of its SMILES, and one step's rate isn't a film's etch rate. The functionals' values are def2-TZVPD single points by PySCF 2.15.1, in SMD water unless another continuum is named, on B3LYP-D4's structures, which a learned potential proposed, and with B3LYP-D4's vibrations. Any CCSD(T) is Psi4 1.11's DLPNO, with MP2's correction to the basis limit and ωB97M-V's solvation. The separate reactants are the cluster alone, and the etchant with its waters, each at 1 mol/L but for water, which is pure.", "Against eight measured equilibria, ωB97M-V's net reactions are 28 kJ/mol (109%) too favourable for the four in which HF replaces a borate's OH, and 6 (47%) off on average for the rest."], "members": [{"member": "SiF₃–SiH₃", "ωB97M-V": -537.2, "PBE0-D3(BJ)": -511.5, "r²SCAN-D4": -520.2, "LC-ωPBE-D3(BJ)": -527.6, "CCSD(T)": -548.6, "ωB97M-V in C-PCM": -538.1}, {"member": "SiF₃–BH₃⁻", "ωB97M-V": -450.1, "PBE0-D3(BJ)": -431.3, "r²SCAN-D4": -437.5, "LC-ωPBE-D3(BJ)": -443.9, "CCSD(T)": -466.3, "ωB97M-V in C-PCM": -447.3}, {"member": "SiF₃–AsH₂", "ωB97M-V": -393.7, "PBE0-D3(BJ)": -372.1, "r²SCAN-D4": -373.7, "LC-ωPBE-D3(BJ)": -387.8, "CCSD(T)": -398.6, "ωB97M-V in C-PCM": -386.7}, {"member": "SiF₃–SbH₂", "ωB97M-V": -436.1, "PBE0-D3(BJ)": -413.7, "r²SCAN-D4": -420.6, "LC-ωPBE-D3(BJ)": -432.4, "CCSD(T)": -446.0, "ωB97M-V in C-PCM": -428.3}], "agreement": {"margin": 4.0, "all methods": {"on_each_member's_sign": {"agree": 4, "disagree": 0}, "on_each_pair's_order": {"agree": 6, "disagree": 0}}, "PBE0-D3(BJ) against ωB97M-V": {"on_each_member's_sign": {"agree": 4, "disagree": 0}, "on_each_pair's_order": {"agree": 6, "disagree": 0}, "mean_difference": 22.1, "mean_absolute_difference_as_percent_of_the_mean_size": 4.9, "mean_absolute_difference_in_changes_between_members_as_percent_of_their_mean_size": 4.8}, "r²SCAN-D4 against ωB97M-V": {"on_each_member's_sign": {"agree": 4, "disagree": 0}, "on_each_pair's_order": {"agree": 6, "disagree": 0}, "mean_difference": 16.3, "mean_absolute_difference_as_percent_of_the_mean_size": 3.6, "mean_absolute_difference_in_changes_between_members_as_percent_of_their_mean_size": 5.3}, "LC-ωPBE-D3(BJ) against ωB97M-V": {"on_each_member's_sign": {"agree": 4, "disagree": 0}, "on_each_pair's_order": {"agree": 6, "disagree": 0}, "mean_difference": 6.35, "mean_absolute_difference_as_percent_of_the_mean_size": 1.4, "mean_absolute_difference_in_changes_between_members_as_percent_of_their_mean_size": 4.0}, "CCSD(T) against ωB97M-V": {"on_each_member's_sign": {"agree": 4, "disagree": 0}, "on_each_pair's_order": {"agree": 6, "disagree": 0}, "mean_difference": -10.6, "mean_absolute_difference_as_percent_of_the_mean_size": 2.3, "mean_absolute_difference_in_changes_between_members_as_percent_of_their_mean_size": 8.0}, "ωB97M-V in C-PCM against ωB97M-V": {"on_each_member's_sign": {"agree": 4, "disagree": 0}, "on_each_pair's_order": {"agree": 6, "disagree": 0}, "mean_difference": 4.18, "mean_absolute_difference_as_percent_of_the_mean_size": 1.0, "mean_absolute_difference_in_changes_between_members_as_percent_of_their_mean_size": 6.8}}}]}